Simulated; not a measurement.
{"formula": "CdZn2Te3", "space_group": "Cc", "property": "point defect", "of": {"defect": "Te on Cd's site"}, "method": {"name": "r²SCAN+rVV10 supercell at one k-point, searched from several starting structures in PBEsol, corrected for its size, and set against HSE06's band edges", "program": "VASP 6.6.1, with our DFT code for the band edges and the permittivity, and pydefect 0.10.1 for the correction"}, "notes": ["Charges from +4 to −2 were calculated, in a supercell of 48 atoms whose images lie 11.6 Å apart. There, at one mean-value k-point, away from Γ, VASP relaxed 29 defect structures with PBEsol, and then, with r²SCAN+rVV10, the best at each charge that the defect held. A relaxation stops, often at its first step in the second functional, once it is predicted to gain under 4 meV more in the first or 8 meV in the second, and that gain is counted. One that runs out of steps may have up to 50 meV left. The size correction (after Kumagai and Oba) uses a static permittivity of 10.4 to 10.5 by axis.", "The remaining notes are on the crystal's structure and ground state.", "The gap in r²SCAN+rVV10 is typically 20 to 30% too narrow, by our tests.", "With spin–orbit coupling a gap in r²SCAN+rVV10 is usually too narrow, so it needn't be nearer the real one than the gap without."], "caution": "Some of these results are doubtful; see the notes after them.", "structure": {"cell": {"a": 7.614, "b": 13.23, "c": 7.596, "beta": 109.18}, "sites": [["Cd", "4a", 0, 0.086, 0], ["Zn", "4a", 0.0006, 0.4169, 0.0019], ["Zn", "4a", 0.0008, 0.2542, 0.5026], ["Te", "4a", 0.1092, 0.4183, 0.3699], ["Te", "4a", 0.133, 0.2598, 0.8716], ["Te", "4a", 0.1357, 0.0927, 0.3904]], "relaxed_in": "r²SCAN+rVV10", "starting_structure": "a calculated one from the Alexandria database"}, "values": {"host_band_gap_eV": 2.01, "stable_charges": [2, 1, 0, -1, -2], "transition_levels": [{"charges": "+2/+1", "above_valence_band_eV": 0.11, "below_conduction_band_eV": 1.9}, {"charges": "+1/0", "above_valence_band_eV": 0.54, "below_conduction_band_eV": 1.47}, {"charges": "0/-1", "above_valence_band_eV": 1.35, "below_conduction_band_eV": 0.66}, {"charges": "-1/-2", "above_valence_band_eV": 1.5, "below_conduction_band_eV": 0.51}], "formation_energy_with_fermi_level_at_valence_band_top_eV": {"+2": 1.13, "+1": 1.24, "0": 1.79, "-1": 3.13, "-2": 4.63}, "formation_energy_with_fermi_level_in_mid_gap_eV": 1.79, "growth_for_these_energies": {"favours_the_defect": "most", "chemical_potentials_from_elements_at_0_K_eV": {"Te": 0.0, "Cd": -1.03}, "in_equilibrium_with": ["the phases into which the crystal would decompose, in its place", "elemental Te", "solid CdTe from the Materials Project"]}, "opposite_growth": {"chemical_potentials_from_elements_at_0_K_eV": {"Te": -1.03, "Cd": 0.0}, "in_equilibrium_with": ["the phases into which the crystal would decompose, in its place", "elemental Cd", "solid CdTe from the Materials Project"], "adds_to_formation_energy_eV": 2.07}, "unpaired_electrons": {"+2": 0, "+1": 1, "0": 0, "-1": 1, "-2": 0}, "capture_of_a_carrier": {"charge_before": -1, "captures": "hole", "zero_phonon_line_eV": 1.35, "relaxation_energy_eV": 0.65, "mean_phonon_energy_meV": 9, "huang_rhys_factor": 70.8, "classical_barrier_to_nonradiative_capture_eV": 0.18, "emission_peak_if_radiative_eV": 0.69, "emission_width_at_300_K_eV": 0.44}}, "ground_state": {"method": "r²SCAN+rVV10", "program": "our DFT code", "energy_above_hull_meV_per_atom": 5, "magnetic_order": "none"}, "notes_on_the_results": {"notes": ["Aligned by the mean electrostatic potential, HSE06's valence-band top lies 0.25 eV below r²SCAN+rVV10's, and its conduction-band bottom 0.21 eV above r²SCAN+rVV10's, whose gap is 1.56 eV with the supercell's settings. These values leave out spin–orbit coupling, which narrows the ground state's gap by 0.27 eV. Unless it is said below, a deep level stays put while those edges move, so its depth changes by that edge's shift.", "At a charge of +2, it has 4 Te at 2.94 to 3.01 Å, where Cd had 4 Te at 2.81 Å. At a charge of +1, with one unpaired electron and 82% of the atoms' spin on two Te, it has 4 Te at 2.91 to 3.39 Å, where Cd had 4 Te at 2.81 Å, and lies 0.7 Å off the site. At a charge of 0, it has 3 Te at 2.89 to 2.93 Å, where Cd had 4 Te at 2.81 Å (of which 1 Te is now 3.66 Å away), and lies 1.0 Å off the site. At a charge of −1, with one unpaired electron and 50% of the atoms' spin on one Te, it has 3 Te at 2.79 to 3.24 Å and 1 Zn at 2.80 Å, where Cd had 4 Te at 2.81 Å (of which 1 Te is now 3.71 Å away), and lies 1.3 Å off the site, and one Te atom has moved 1.0 Å away from the defect's site. At a charge of −2, it has 1 Zn at 2.63 Å and 2 Te at 2.75 to 3.15 Å, where Cd had 4 Te at 2.81 Å (of which 2 Te are now 3.63 to 3.78 Å away), and lies 1.6 Å off the site, and one Te atom has moved 1.2 Å away from the defect's site.", "These energies put the crystal 5 meV per atom above its competing phases of other formulas, which is within the functional's error, so it is taken as level with them, which narrows the chemical potentials' range or fixes them.", "At a charge of −1 the defect can capture a hole from the valence-band top, which frees 1.35 eV. The atoms then move, by 20.5 amu^½ Å in mass-weighted distance, and give 0.65 eV to phonons, so the emission peaks at 0.69 eV. Of that relaxation, 0.05 eV is the correction for the cell's size, mostly for the ions' polarisation beyond it. The motion and its forces are only those within the cell. By the forces that set off that motion, the phonons' mean energy is 9 meV, and so the Huang–Rhys factor is 71. That makes the band 0.18 eV wide at half its height in the cold, and 0.44 eV at 300 K. The two states' parabolas cross 0.18 eV up, which is the classical barrier to capture without light. Any error in HSE06's gap passes into these energies. Stiff modes rule the phonons' mean energy, so the Huang–Rhys factor is a lower bound. In our tests in GaN, this method's emission peaks were 0.15 to 0.9 eV too low.", "That near the valence-band top, and at so high a charge, (+2/+1) may not lie in the gap at all, given the error of the correction for the cell's size.", "The level (+2/+1) lies inside r²SCAN's own valence band, and would leave the gap if it moved with that edge to HSE06's. The charge −1 is stable by only 0.08 eV, which is within this method's error, so it may not be stable at all. Only the nearest neighbours are listed, so longer bonds may be left out."], "on_the_method": {"known_error": "This sort of defect wasn't checked systematically, but donors' levels deeper than 0.1 eV were 0.4 eV from measured ones on average, and anion vacancies' 0.6 eV; formation energies were 0.5 eV off for Schottky and Frenkel pairs, nearly all in halides, and a like calculation of neutral oxygen vacancies was 0.8 eV off."}}, "run_times": {"this_property": ["Our DFT code, r²SCAN single point, 2 runs (12 atoms): 14 s (3×3×3 k-mesh) and 1.9 min (5×5×5 k-mesh) on 4 vCPUs.", "Our DFT code, r²SCAN single point with band energies (12 atoms, 3×3×3 k-mesh, bands at 72 k-points): 14 s on 16 vCPUs (AMD EPYC).", "Our DFT code, r²SCAN single point with band energies (12 atoms, 3×3×3 k-mesh, bands at 5 k-points): 17 s on 4 vCPUs (Intel Xeon Platinum 8488C).", "Our DFT code, HSE06 single point (12 atoms, 3×3×3 k-mesh): 80 s on 16 vCPUs (Intel Xeon).", "Our DFT code, r²SCAN single point with band energies (12 atoms, 4×4×4 k-mesh, bands at 4 k-points): 27 s on 4 vCPUs (Intel Xeon Platinum 8488C).", "Our DFT code, r²SCAN DFPT Γ-point phonons, permittivity and Born charges with their ground state (12 atoms, 36 k-points, 135-point k-mesh for the density and further k-points of its own for the field's response): 2.5 min on 16 vCPUs (AMD EPYC).", "pydefect, finite-size charge corrections, 28 runs: 2 to 4 s each on 4 vCPUs (AMD EPYC), summing to 59 s.", "Its runs, timed or not, include those on the perfect crystal, and any on an element, but not those behind its hull of competing phases."]}}